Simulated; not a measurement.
{"formula": "RbNaTiBr6", "space_group": "P312", "property": "band gap", "method": {"name": "HSE06, without phonons or spin–orbit coupling, but for the values that name the coupling", "program": "dft", "known_error": "We have no test on such crystals, and in our tests on other compounds of early transition metals HSE06 was usually wider than the measured gap, mostly an edge of absorption, by 0.4 to 1.0 eV."}, "notes": ["HSE06's band edges were sought on its k-mesh, at points where the ground state's bands lie at or near their edges, and where its own levels pointed to a narrower gap. So a place that symmetry doesn't fix is usually taken from those bands, and is only rough.", "Coordinates of k are in the reciprocal axes of the conventional cell."], "structure": {"cell": {"a": 7.176, "c": 6.987}, "sites": [["Rb", "1a", 0, 0, 0], ["Na", "1d", "1/3", "2/3", 0.5], ["Ti", "1f", "2/3", "1/3", 0.5], ["Br", "6l", 0.3921, 0.0401, 0.711]], "relaxed_in": "r²SCAN+rVV10", "starting_structure": "a calculated one from the Alexandria database"}, "values": {"band_gap_eV": 2.93, "gap_type": "indirect", "valence_top_at": "near k = (0.32, 0, 0)", "conduction_bottom_at": "Γ", "least_direct_gap_eV": 2.97, "least_direct_gap_at": "near k = (0.4, 0, 0)", "band_gap_with_spin_orbit_eV": 2.84}, "ground_state": {"method": "r²SCAN+rVV10", "program": "dft", "energy_above_hull_meV_per_atom": 68, "band_gap_eV": 2.0, "magnetic_order": "none"}, "notes_on_the_results": {"notes": ["The gap with spin–orbit coupling is HSE06's, less the 0.09 eV that the coupling takes from the gap in r²SCAN on this structure."]}, "run_times": {"this_property": ["HSE06 single point with band energies (9 atoms, 4×4×4 k-mesh, bands at 2 k-points): 29 s on 16 vCPUs (Intel Xeon).", "r²SCAN single point, 2 runs (9 atoms): 15 s (4×4×4 k-mesh) and 19 s (150 k-points) on 4 vCPUs (Intel Xeon).", "r²SCAN single point with band energies, 2 runs (9 atoms, 4×4×4 k-mesh): 20 s (bands at 17 k-points) and 26 s (bands at 34 k-points) on 4 vCPUs (Intel Xeon).", "r²SCAN+SOC single point with band energies (9 atoms, 4×4×4 k-mesh, with a search for the band edges over many further k-points): 34 s on 16 vCPUs (Intel Xeon).", "Together these used 22 vCPU-minutes.", "Of these, the runs added for a study of the band edges with spin–orbit coupling (methods run: r²SCAN, r²SCAN+SOC) used 14 vCPU-minutes.", "A calculation may also rest on runs that weren't added for it."]}}